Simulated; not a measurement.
{"formula": "Ba2InSn6", "space_group": "P-3m1", "property": "Mössbauer parameters", "of": {"nucleus": "119Sn"}, "method": {"name": "r²SCAN", "program": "dft", "known_error": "In our tests its isomer shifts missed 27 measured ones by 0.12 mm/s on average, and its splittings were typically a quarter off, and too large for tin(II)."}, "notes": ["The parameters are for atoms at rest. Velocities are for the γ ray of 23.87 keV. The splitting has the sign of eQVzz, for the excited level's tabulated quadrupole moment Q of −132 mb (Stone, IAEA, INDC(NDS)-0833, 2021).", "The isomer shift is against CaSnO₃ or SnO₂, from the density at the nucleus by a straight line that is fitted to the measured shifts of 27 sites. How well it ranks similar crystals hasn't been tested.", "Spin–orbit coupling is left out, which can move the gradients at and beside In and Sn. In our tests it moved some heavy elements' by next to nothing, and Bi's in Bi₂Se₃ by over half.", "The remaining notes are on the crystal's structure and ground state.", "r²SCAN puts grey tin, the reference for Sn, about 0.1 eV per atom too far below white tin, the metal (against the real difference in Mehl et al., arXiv:2010.07168). So a metal's formation energy can be about 0.1 eV too high for each Sn atom, as our fit to measured intermetallics also finds, with a wide scatter. That changes its energy above the hull only where elemental Sn is a competing phase."], "structure": {"cell": {"a": 7.116, "c": 6.388}, "sites": [["Ba", "2d", "1/3", "2/3", 0.1516], ["In", "1a", 0, 0, 0], ["Sn", "6i", 0.1845, 0.8155, 0.6582]], "relaxed_in": "r²SCAN", "starting_structure": "a calculated one from the Alexandria database"}, "values": {"sites": {"Sn": {"isomer_shift_mm_per_s": 2.4, "quadrupole_splitting_mm_per_s": -0.87, "Vzz_1e21_V_per_m2": 10.1, "asymmetry": 0.5, "Vzz_axis": "at right angles to c"}}}, "ground_state": {"method": "r²SCAN", "program": "dft", "energy_above_hull_meV_per_atom": 46, "magnetic_order": "none"}, "notes_on_the_results": {"notes": ["By Löwdin's projections, Sn's valence shell holds 1.48 s and 2.57 p electrons, of which the p orbital along the axis of Vzz holds 0.76 electrons, and the two across it 0.90 each on average. These counts move charge from anions to cations, so they compare only between sites with like neighbours, and to about 0.03 electron. In our tests an imbalance of under 0.2 electron followed the gradient poorly. In a few test crystals an s electron was worth about +3.6 mm/s of shift, and a p electron −0.4."]}, "run_times": {"this_property": ["r²SCAN single point with electric field gradients, 2 runs (9 atoms): 12 s (810 k-points) and 19 s (1,440 k-points) on 16 vCPUs (AMD EPYC).", "r²SCAN single point (9 atoms, 384 k-points): 27 s on 4 vCPUs (AMD EPYC).", "Together these used 10 vCPU-minutes."]}}